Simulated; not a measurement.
{"formula": "C16H28N2O16S2", "space_group": "P-1", "property": "spin–orbit splittings at the band edges", "method": {"name": "r²SCAN with spin–orbit coupling", "program": "dft", "known_error": "In our tests on 11 semiconductors with no atom heavier than tellurium, r²SCAN's split-off energies were typically 5% under the measured ones (in Carrier and Wei, arXiv:cond-mat/0403409), while its gaps are usually too narrow, and its spin splittings have had only one test against measurement (Sakano et al., arXiv:1205.3005)."}, "notes": ["The bands, and so the gap, were made self-consistent with spin–orbit coupling, with no atom moved.", "The crystal has an inversion, which with time reversal keeps every level twofold, so no band's spins are split.", "Coordinates of k are in the reciprocal axes of the conventional cell.", "The remaining notes are on the crystal's structure and ground state.", "In a crystal of molecules, the gap in r²SCAN+rVV10 was typically 35 to 45% narrower than by G₀W₀ in our tests."], "caution": "The crystal's structure or ground state is in some doubt; see the notes after the results.", "structure": {"cell": {"a": 6.888, "b": 7.008, "c": 12.32, "alpha": 86.51, "beta": 75.97, "gamma": 79.49}, "sites": [["C", "2i", -0.0009, 0.2522, 0.4705], ["C", "2i", 0.0545, 0.7571, 0.6308], ["C", "2i", 0.0914, 0.1779, 0.2745], ["C", "2i", 0.1555, 0.6808, 0.4286], ["C", "2i", 0.2037, 0.1937, 0.4766], ["C", "2i", 0.2951, 0.1222, 0.2798], ["C", "2i", 0.3509, 0.1302, 0.3796], ["C", "2i", 0.4421, 0.6023, 0.0118], ["H", "2i", 0.1342, 0.2426, 0.6302], ["H", "2i", 0.1382, 0.2789, 0.9305], ["H", "2i", 0.2127, 0.7153, 0.6325], ["H", "2i", 0.1798, 0.51, 0.1087], ["H", "2i", 0.1955, 0.7411, 0.1271], ["H", "2i", 0.2092, 0.1169, 0.8411], ["H", "2i", 0.3596, 0.6275, 0.7654], ["H", "2i", 0.3374, 0.4066, 0.7853], ["H", "2i", 0.3385, 0.5634, 0.183], ["H", "2i", 0.3727, 0.6619, 0.9436], ["H", "2i", 0.4091, 0.0684, 0.2058], ["H", "2i", 0.4344, 0.5737, 0.3711], ["H", "2i", 0.4583, 0.3011, 0.9749], ["H", "2i", 0.5068, 0.082, 0.3853], ["O", "2i", 0.0376, 0.3377, 0.0825], ["O", "2i", 0.1128, 0.6794, 0.3366], ["O", "2i", 0.1519, -0.0089, 0.0905], ["O", "2i", 0.1979, 0.8659, 0.8165], ["O", "2i", 0.1927, 0.2564, 0.8508], ["O", "2i", 0.2603, 0.1954, 0.5725], ["O", "2i", 0.339, 0.6222, 0.4436], ["O", "2i", 0.4332, 0.4957, 0.75], ["N", "2i", 0.2781, 0.6024, 0.1144], ["S", "2i", 0.0169, 0.1571, 0.149]], "relaxed_in": "r²SCAN+rVV10", "starting_structure": "a measured one from the Crystallography Open Database"}, "values": {"r²SCAN_gap_without_the_coupling_eV": 3.23, "r²SCAN_gap_with_the_coupling_eV": 3.23, "valence_top_at": "zone-boundary point k = (0.5, 0, 0)", "conduction_bottom_at": "zone-boundary point k = (0.5, 0.5, 0)", "valence_spin_splitting_meV": 0, "valence_spin_splitting_coefficient_α_eV_Å": 0, "conduction_spin_splitting_meV": 0, "conduction_spin_splitting_coefficient_α_eV_Å": 0}, "ground_state": {"method": "r²SCAN+rVV10", "program": "dft", "energy_above_hull_meV_per_atom": 126, "magnetic_order": "none"}, "notes_on_the_results": {"notes": ["Without the coupling, neither edge is a threefold level that lies clear of the other bands, so no split-off energy is given.", "The remaining notes are on the crystal's structure and ground state.", "The crystal's relaxation moved far from the starting structure.", "Its volume ends 7% smaller than in the measured structure from which it began. The calculation leaves out thermal and zero-point expansion."]}, "run_times": {"this_property": ["r²SCAN single point, 2 runs (64 atoms): 11 s (24 k-points) and 35 s (80 k-points) on 16 vCPUs.", "r²SCAN single point with band energies, 2 runs (64 atoms, 24 k-points): 46 s (bands at 30 k-points) and 57 s (bands at 105 k-points) on 16 vCPUs (Intel Xeon).", "r²SCAN+SOC single point with band energies (64 atoms, 24 k-points, with a search for the band edges over many further k-points): 27 s on 16 vCPUs (AMD EPYC).", "Together these used 47 vCPU-minutes."]}}